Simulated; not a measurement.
{"formula": "BaCuF5", "space_group": "Immm", "property": "refractive index and optical absorption", "method": {"name": "r²SCAN by independent particles, moved to HSE06's gap, without excitons, local fields, phonons or spin–orbit coupling", "program": "dft"}, "notes": ["The onsets share the error of HSE06's gap. In our one test on a compound with trivalent Cu, Ag or Au, the mixed-valent AgO, HSE06's gap was a few tenths of an eV narrower than the measured one, though it often overstates other metals' gaps between d levels.", "Coordinates of k are in the reciprocal axes of the conventional cell."], "caution": "Some of these results are doubtful; see the notes after them.", "values": {"refractive_index_at_long_wavelengths": 1.69, "electronic_permittivity": 2.87, "refractive_index_at_589_nm": 1.74, "refractive_index_at_589_nm_by_polarisation": {"along a": 1.5, "along b": 1.85, "along c": 1.86}, "birefringence_at_long_wavelengths": 0.297, "birefringence_at_589_nm": 0.355, "abbe_number": null, "onset_of_direct_absorption_at_1_per_μm_eV": 3.74, "onset_above_band_gap_eV": 1.27, "onset_of_direct_absorption_at_10_per_μm_eV": 3.79, "direct_absorption_at_589_nm_per_μm": 0, "efficiency_of_an_ideal_solar_cell_0.5_μm_thick_by_direct_absorption_percent": 2.7}, "structure": {"cell": {"a": 4.66, "b": 5.325, "c": 7.737}, "sites": [["Ba", "2a", 0, 0, 0], ["Cu", "2c", 0.5, 0.5, 0], ["F", "2d", 0.5, 0, 0.5], ["F", "8l", 0, 0.2389, 0.3419]], "relaxed_in": "r²SCAN", "starting_structure": "a calculated one from the Alexandria database"}, "ground_state": {"method": "r²SCAN", "program": "dft", "energy_above_hull_meV_per_atom": 73, "magnetic_order": "none"}, "notes_on_the_results": {"notes": ["The shift to HSE06's gap, of 2.08 eV, is probably set by d or f levels. It would then be false for the other transitions, and this spectrum far from the real one.", "Every transition is moved up by 2.08 eV, which makes the least direct gap 2.47 eV, as in HSE06. That is also its band gap.", "The transition across r²SCAN's least direct gap, at the zone-boundary point k = (0.5, 0.5, 0.5), is forbidden or nearly so: its Kane energy 2|p|²/m is under 0.01 eV. No transition at that point up to 3.0 eV higher has a mean Kane energy of 1 eV.", "Direct absorption that is under 1 per μm, but can still matter in a thick piece, begins at the least direct gap of 2.47 eV.", "Some polarisation reaches 1 per μm at 3.73 eV, and at 3.97 eV all of them do, a spread of 0.25 eV. By axis, it is first reached at 3.97 eV along a, 3.81 eV along b and 3.73 eV along c.", "Up to 9 eV, the mean ε₂, smoothed, has peaks of 3.7 at 4.0 eV, 2.5 at 5.6 eV, 3.6 at 6.7 eV and 4.0 at 7.3 eV.", "The mean index rises by 0.0480 from 656 to 486 nm, for an Abbe number of 15.5, which doesn't count, since the crystal absorbs at or near those wavelengths.", "Sunlight (AM1.5G) offers 6.6 mA/cm² above the band gap of 2.47 eV, of which a film 500 nm thick on a mirror, with no reflection at its front, absorbs 1.4. With only the radiative loss of a perfect absorber with that gap, a film's efficiency would be 2.7%. That is as uncertain as the absorption near the edge.", "The shift exceeds the gap that it corrects, so the strength of the absorption near the edge is uncertain.", "If this gap lies between the filled and the empty d levels of Cu, HSE06 may overstate it, since in pyrite it sets such levels over 1 eV farther apart than GW does (Zhang and Jiang, 2021, Front. Chem. 9, 747972). The onsets would then be too high, and the index too low.", "In hindsight, the test on AgO probably shows no error of HSE06's.", "The remaining notes are on the crystal's structure and ground state.", "Another structure of this formula, one built by analogy with a form of CuMgF₅, in space group P-1, lies 49 meV per atom below the crystal.", "In r²SCAN, a gap as narrow as this crystal's is often half the real one, or less."], "on_the_method": {"known_error": "In our test on pyrite, in which so large a shift was set by d levels, this method put the edge of absorption over 1 eV too high."}}, "run_times": {"this_property": ["HSE06 single point with band energies (7 atoms, 180 k-points, bands at 5 k-points): 16 s on 16 vCPUs (AMD EPYC).", "r²SCAN single point with independent-particle optics, 2 runs (7 atoms, 384 k-points): 13 s (1 k-point for the optics, 14 empty bands) and 5.2 min (27 empty bands) on 4 vCPUs (AMD EPYC).", "Together these used 26 vCPU-minutes."]}}